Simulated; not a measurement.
{"formula": "BN", "space_group": "R3m", "property": "refractive index and optical absorption", "method": {"name": "r²SCAN+rVV10 by independent particles, moved to HSE06's gap, without excitons, local fields, phonons or spin–orbit coupling", "program": "dft", "known_error": "In our tests on 54 crystals with direct gaps over 1.2 eV, it missed the refractive index measured below the gap by 3% on average, while Abbe numbers were about a quarter too high, and absorption near the edge was often only half the measured."}, "notes": ["Local fields would lower the index and the absorption most for light polarised perpendicular to its layers. In our tests on four layered semiconductors, that index less the one within the layers was 0.2 to 0.6 too high, so a large birefringence may be half the real one, and a small one many times too small or of the wrong sign.", "Coordinates of k are in the reciprocal axes of the conventional cell.", "The remaining notes are on the crystal's structure and ground state.", "The gap in r²SCAN+rVV10 is typically 20 to 30% too narrow, by our tests."], "values": {"refractive_index_at_long_wavelengths": 1.94, "electronic_permittivity": 3.76, "refractive_index_at_589_nm": 1.98, "refractive_index_at_589_nm_by_polarisation": {"across c": 2.1, "along c": 1.7}, "birefringence_at_long_wavelengths": 0.37, "birefringence_at_589_nm": 0.4, "abbe_number": 35, "onset_of_direct_absorption_at_1_per_μm_eV": 6.11, "onset_above_band_gap_eV": 0.71, "onset_of_direct_absorption_at_10_per_μm_eV": 6.11, "direct_absorption_at_589_nm_per_μm": 0, "efficiency_of_an_ideal_solar_cell_0.5_μm_thick_by_direct_absorption_percent": 0.0}, "measured": ["Measured on BN (cubic, F-43m): electronic permittivity 4.5 (300 K).", "Measured on BN (cubic): electronic permittivity 4.5 (polycrystal, 298 K, hot-pressed compact of crystallites, infrared reflectivity oscillator analysis).", "Measured on BN (F-43m): electronic permittivity 4.5.", "Measured on BN (cubic, F-43m): refractive index 2.12.", "Measured on BN (P63/mmc): refractive index 2.0501 (single crystal, at 589 nm, in the basal plane, imaging spectroscopic ellipsometry).", "Measured on BN (P63/mmc): refractive index 1.5333 (single crystal, at 1000 nm, along c, imaging spectroscopic ellipsometry).", "Measured on BN (phase not stated): refractive index 2.1.", "Measured on BN (hexagonal (h-BN), P63/mmc): refractive index 2.1 (in the basal plane).", "Measured on BN (phase not stated): refractive index 2.05 (along c, at 540-3540 GHz).", "Measured on BN (zincblende, F-43m): refractive index 2.117 (nominally at 540-590 nm).", "Measured on BN (hexagonal, P63/mmc): refractive index 2.2 (in the basal plane, nominally at 540-590 nm).", "Measured on BN (hexagonal layered (hBN), P63/mmc): size of the birefringence 0.9 (single crystal, at 250 nm, optically negative, imaging spectroscopic ellipsometry)."], "structure": {"cell": {"a": 2.5, "c": 9.76}, "sites": [["B", "3a", 0, 0, 0], ["N", "3a", 0, 0, 0.333]], "relaxed_in": "r²SCAN+rVV10", "starting_structure": "a calculated one from the Materials Project"}, "ground_state": {"method": "r²SCAN+rVV10", "program": "dft", "energy_above_hull_meV_per_atom": 0, "magnetic_order": "none"}, "notes_on_the_results": {"notes": ["Every transition is moved up by 0.79 eV, which makes the least direct gap 6.11 eV, as in HSE06. The band gap in HSE06 is 5.40 eV, and without phonons nothing is absorbed between the two.", "The transition across r²SCAN+rVV10's least direct gap, at a point near k = (0.33, 0.32, 0.05), is allowed: its Kane energy 2|p|²/m is 5.80 eV, as a mean over polarisations (8.4 across c and 0.68 along c).", "Up to 13 eV, the mean ε₂, smoothed by 0.1 eV, has peaks of 8.5 at 6.9 eV and 3.0 at 11.2 eV.", "The onsets share the error of HSE06's gap. In our tests on crystals other than halides to which it gave 4 to 6 eV, HSE06 missed 14 measured band gaps by 0.4 eV on average, nearly always too narrow, and 28 edges of absorption by as much, either way.", "The remaining notes are on the crystal's structure and ground state.", "The crystal's relaxation began in space group P1 with 2 atoms in the primitive cell, and ended within 0.03 Å of the higher symmetry of space group R3m."]}, "run_times": {"this_property": ["HSE06 single point with band energies (2 atoms, 300 k-points, bands at 7 k-points): 4 s on 16 vCPUs (AMD EPYC).", "r²SCAN+rVV10 single point with independent-particle optics, 2 runs (2 atoms, 968 k-points): 9 s (1 k-point for the optics, 5 empty bands) and 2.1 min (6 empty bands, k·p interpolation between the k-points) on 4 vCPUs (Intel Xeon).", "Together these used 10 vCPU-minutes."]}}